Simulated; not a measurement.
{"material": "Ir(111) on KBr(110) (rock salt structure)", "family": "metal films on oxides and halides", "design": {"metal": "Ir(111)", "substrate": "KBr(110)"}, "interface": "Ir(111) on KBr(110) (rock salt structure)", "metal_structure": "fcc", "model": "A clean film on a clean face, at 0 K. It is strained to a common cell with at least six of its atoms to a layer, and never to a smaller one or a multiple of that, even where the two lattices match, so it usually meets the face at many different sites. The work of adhesion is the work to part them, or twice the metal's surface energy if that is less. The contact angle follows from it by the Young–Dupré equation.", "method": "r²SCAN+rVV10 with PAW at 450 eV, in the DFT code. The learned potential PET-MAD searched for the face's reconstruction and the film's placing, and DFT relaxed the lowest that it found, with the ceramic's lower half held and the film's outer layers rigid. There is no dipole correction. Each material's crystal and surface energy, and an insulator's band edges, were calculated once beforehand, and aren't among this design's timed runs.", "check_against_measurements": {"summary": "The work of adhesion was compared with published wetting, mostly read at second hand (Harding 1970, Ogino 1973, Li 1992, Gladkikh 2015, and others). Nearly all is of liquid drops, whose works were divided by 0.78, the median ratio of the liquids' measured tensions to the calculated surface energies. On 46 pairs, changes were 0.73 J/m² off, against 0.84 for predicting none, but changes of substrate alone were no better than predicting none, and Fe, Co and Ni on silica came out about 1 J/m² too low. So the least change is supported only for a change of metal. A single contact angle, fitted to all pairs, does better, at 0.60. Pairs that reacted in the laboratory were left out, though some are allowed here, such as Ti on MgO. The angle was not scored, and the height and the barrier are unchecked. Three pairs that were found later, on Y₂O₃ and BaTiO₃, were missed by 0.4 to 0.6 J/m², and leave those figures nearly as they are. Only 16 of the listed crystals were compared, so the rest are unchecked, as are films of Sb, Bi and compounds.", "properties": {"work of adhesion": {"bar": "missed, with an error in a change of 0.73 J/m² where at most 0.45 was allowed, and 73% of signs right where 80% were needed", "least_change_taken_as_resolved": "0.8 J/m²"}}, "failed": {"a work of adhesion's change between two substrates": "an error in a change of 0.68 J/m², against a bar of 0.45 and 0.60 for predicting no change"}}, "work_of_adhesion_J_per_m2": 0.58, "work_to_part_J_per_m2": 0.58, "work_to_part_before_sides_relax_J_per_m2": 0.62, "work_to_part_by_PET_MAD_J_per_m2": 0.34, "given_back_as_sides_relax_J_per_m2": {"film": 0.03, "ceramic": 0.02}, "contact_angle_degrees": 143, "metal_surface_energy_J_per_m2": 2.91, "ceramic_surface_energy_mean_of_both_faces_J_per_m2": 0.32, "first_layer_above_highest_ceramic_atom_angstrom": 2.76, "first_layer_to_nearest_ceramic_atom": {"Ir–Br": {"least_angstrom": 2.72, "mean_angstrom": 3.72, "film_atoms": 14, "film_atoms_near_the_least": 2, "near_means_within_angstrom": 0.35}, "Ir–K": {"least_angstrom": 3.15, "mean_angstrom": 3.89, "film_atoms": 14, "film_atoms_near_the_least": 3, "near_means_within_angstrom": 0.35}}, "in_the_top_angstrom_of_a_cell_of_the_bare_face": "1 Br and 1 K", "area_angstrom2": 90.6, "film_principal_strains": [0.0332, -0.0158], "angle_as_laid_between_film_shortest_in_plane_bond_and_face_shortest_repeat_degrees": 31.2, "k_mesh": [6, 2, 1], "electron_barrier_with_HSE06_edges_eV": 2.73, "ceramic_HSE06_gap_on_its_mesh_eV": 5.69, "barrier_range_over_the_middle_atoms_eV": 0.68, "barrier_definition": "The bulk's HSE06 conduction edge, lined up on the electrostatic potential at the slab's middle atoms, less the slab's r²SCAN+rVV10 Fermi level. The range is the span of those atoms' line-ups. That span is between single sites of a thin, relaxed slab, and isn't the mean's error. In 173 test designs the innermost atoms alone moved the mean by at most about 0.25 eV.", "bulk_HSE06_and_r2SCAN_edges_seconds_on_16_CPUs": 6, "crystals": ["KBr is indexed in Fm-3m, with a = 6.537 Å, as DFT relaxed it. It started from the Crystallography Open Database's entry 9008650, which PET-MAD relaxed first."], "structure_relaxed_by_PET_MAD": {"cell_angstrom": [[4.622, 0.0, 0.0], [0.0, 19.61, 0.0], [0.0, 0.0, 27.532]], "elements": ["Br", "Br", "Br", "K", "K", "K", "Br", "Br", "Br", "K", "K", "K", "Br", "Br", "Br", "K", "K", "K", "Br", "Br", "Br", "K", "K", "K", "Ir", "Ir", "Ir", "Ir", "Ir", "Ir", "Ir", "Ir", "Ir", "Ir", "Ir", "Ir", "Ir", "Ir", "Ir", "Ir", "Ir", "Ir", "Ir", "Ir", "Ir", "Ir", "Ir", "Ir", "Ir", "Ir", "Ir", "Ir", "Ir", "Ir", "Ir", "Ir", "Ir", "Ir", "Ir", "Ir", "Ir", "Ir", "Ir", "Ir", "Ir", "Ir", "Ir", "Ir", "Ir", "Ir", "Ir", "Ir", "Ir", "Ir", "Ir", "Ir", "Ir", "Ir", "Ir", "Ir"], "positions_angstrom": [[0.005, 3.266, 5.5], [0.005, 9.803, 5.5], [0.005, 16.339, 5.5], [4.619, 19.605, 5.529], [4.619, 6.532, 5.529], [4.619, 13.068, 5.529], [2.311, 0.0, 7.754], [2.311, 6.537, 7.754], [2.311, 13.073, 7.754], [2.311, 3.268, 7.754], [2.311, 9.805, 7.754], [2.311, 16.342, 7.754], [0.004, 3.26, 10.11], [0.01, 9.745, 10.119], [-0.007, 16.369, 10.128], [-0.028, -0.002, 10.183], [-0.032, 6.514, 10.177], [0.021, 13.052, 10.107], [2.241, 19.678, 12.654], [2.227, 6.456, 12.657], [2.354, 13.026, 12.366], [2.326, 3.253, 12.386], [2.331, 9.812, 12.405], [2.3, 16.251, 12.411], [6.741, 8.958, 15.508], [4.437, 7.583, 15.486], [6.738, 11.744, 15.473], [4.428, 10.348, 15.48], [6.739, 14.566, 15.486], [4.438, 13.158, 15.485], [6.739, 17.349, 15.508], [4.427, 15.955, 15.48], [6.752, 20.147, 15.391], [4.437, 18.729, 15.488], [6.75, 22.957, 15.504], [4.433, 21.583, 15.478], [6.753, 25.768, 15.388], [4.434, 24.333, 15.478], [3.691, 8.956, 17.669], [5.995, 7.543, 17.655], [3.684, 11.758, 17.656], [6.003, 10.37, 17.649], [3.685, 14.555, 17.66], [5.988, 13.156, 17.657], [3.69, 17.356, 17.669], [6.001, 15.949, 17.655], [3.68, 20.161, 17.641], [5.993, 18.767, 17.657], [3.694, 22.961, 17.669], [6.004, 21.531, 17.635], [3.68, 25.762, 17.639], [6.002, 24.387, 17.639], [5.249, 8.955, 19.818], [2.938, 7.554, 19.818], [5.249, 11.756, 19.818], [2.938, 10.355, 19.818], [5.249, 14.558, 19.818], [2.938, 13.157, 19.818], [5.249, 17.359, 19.818], [2.938, 15.958, 19.818], [5.249, 20.16, 19.818], [2.938, 18.76, 19.818], [5.249, 22.962, 19.818], [2.938, 21.561, 19.818], [5.249, 25.763, 19.818], [2.938, 24.362, 19.818], [6.79, 8.955, 22.032], [4.478, 7.554, 22.032], [6.79, 11.756, 22.032], [4.478, 10.355, 22.032], [6.79, 14.557, 22.032], [4.478, 13.157, 22.032], [6.79, 17.359, 22.032], [4.478, 15.958, 22.032], [6.79, 20.16, 22.032], [4.478, 18.76, 22.032], [6.79, 22.962, 22.032], [4.478, 21.561, 22.032], [6.79, 25.763, 22.032], [4.478, 24.362, 22.032]]}, "structure_relaxed_by_DFT": {"cell_angstrom": [[4.622, 0.0, 0.0], [0.0, 19.61, 0.0], [0.0, 0.0, 27.532]], "elements": ["Br", "Br", "Br", "K", "K", "K", "Br", "Br", "Br", "K", "K", "K", "Br", "Br", "Br", "K", "K", "K", "Br", "Br", "Br", "K", "K", "K", "Ir", "Ir", "Ir", "Ir", "Ir", "Ir", "Ir", "Ir", "Ir", "Ir", "Ir", "Ir", "Ir", "Ir", "Ir", "Ir", "Ir", "Ir", "Ir", "Ir", "Ir", "Ir", "Ir", "Ir", "Ir", "Ir", "Ir", "Ir", "Ir", "Ir", "Ir", "Ir", "Ir", "Ir", "Ir", "Ir", "Ir", "Ir", "Ir", "Ir", "Ir", "Ir", "Ir", "Ir", "Ir", "Ir", "Ir", "Ir", "Ir", "Ir", "Ir", "Ir", "Ir", "Ir", "Ir", "Ir"], "positions_angstrom": [[0.005, 3.266, 5.5], [0.005, 9.803, 5.5], [0.005, 16.339, 5.5], [4.619, 19.605, 5.529], [4.619, 6.532, 5.529], [4.619, 13.068, 5.529], [2.311, 0.0, 7.754], [2.311, 6.537, 7.754], [2.311, 13.073, 7.754], [2.311, 3.268, 7.754], [2.311, 9.805, 7.754], [2.311, 16.342, 7.754], [0.001, 3.269, 10.096], [-0.009, 9.753, 10.103], [-0.012, 16.375, 10.119], [-0.049, 0.014, 10.197], [-0.047, 6.52, 10.186], [-0.029, 13.056, 10.152], [2.197, 19.729, 12.658], [2.198, 6.453, 12.643], [2.258, 13.012, 12.452], [2.32, 3.282, 12.31], [2.301, 9.803, 12.325], [2.293, 16.29, 12.342], [6.761, 8.965, 15.451], [4.446, 7.602, 15.433], [6.756, 11.762, 15.41], [4.448, 10.351, 15.423], [6.757, 14.556, 15.43], [4.444, 13.162, 15.436], [6.76, 17.342, 15.451], [4.449, 15.956, 15.423], [6.759, 20.14, 15.342], [4.446, 18.71, 15.435], [6.764, 22.961, 15.45], [4.447, 21.596, 15.425], [6.76, 25.776, 15.343], [4.447, 24.322, 15.426], [3.704, 8.952, 17.601], [6.015, 7.538, 17.584], [3.703, 11.757, 17.588], [6.02, 10.374, 17.585], [3.704, 14.554, 17.594], [6.012, 13.154, 17.599], [3.704, 17.36, 17.601], [6.017, 15.945, 17.593], [3.703, 20.157, 17.564], [6.014, 18.77, 17.586], [3.705, 22.96, 17.599], [6.022, 21.528, 17.57], [3.703, 25.763, 17.563], [6.02, 24.39, 17.573], [5.266, 8.953, 19.753], [2.955, 7.552, 19.753], [5.266, 11.755, 19.753], [2.955, 10.354, 19.753], [5.266, 14.556, 19.753], [2.955, 13.155, 19.753], [5.266, 17.358, 19.753], [2.955, 15.957, 19.753], [5.266, 20.159, 19.753], [2.955, 18.758, 19.753], [5.266, 22.96, 19.753], [2.955, 21.56, 19.753], [5.266, 25.762, 19.753], [2.955, 24.361, 19.753], [6.807, 8.953, 21.967], [4.496, 7.552, 21.967], [6.807, 11.755, 21.967], [4.496, 10.354, 21.967], [6.807, 14.556, 21.967], [4.496, 13.155, 21.967], [6.807, 17.357, 21.967], [4.496, 15.957, 21.967], [6.807, 20.159, 21.967], [4.496, 18.758, 21.967], [6.807, 22.96, 21.967], [4.496, 21.56, 21.967], [6.807, 25.762, 21.967], [4.496, 24.361, 21.967]]}, "notes_on_the_results": {"warnings": ["The ceramic's top, from which the height is taken, is at its highest Br, and 0.25 Å above the bare face's. Of the atoms in its outer 1 Å, 2 of 3 Br have risen by 0.24 to 0.25 Å. The rest have kept their heights within 0.1 Å."]}, "run_times": ["search of a film's placings with PET-MAD (80 atoms): 59 s on 16 vCPUs (AMD EPYC).", "r²SCAN+rVV10 relaxation of a slab, 5 runs (24 to 80 atoms): 20 to 309 s each on 16 vCPUs (AMD EPYC).", "r²SCAN+rVV10 levels of a slab (80 atoms): 114 s on 16 vCPUs (Intel Xeon)."]}